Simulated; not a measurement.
{"formula": "SnO2", "space_group": "P4_2/mnm", "property": "point defect", "of": {"defect": "interstitial Li"}, "method": {"name": "r²SCAN supercell at one k-point, searched from several starting structures in PBEsol, corrected for its size, and set against HSE06's band edges", "program": "VASP 6.6.1, with our DFT code for the band edges and the permittivity, and pydefect 0.10.1 for the correction", "known_error": "This sort of defect wasn't checked systematically, but donors' levels deeper than 0.1 eV were 0.4 eV from measured ones on average, and anion vacancies' 0.6 eV; formation energies were 0.5 eV off for Schottky and Frenkel pairs, nearly all in halides, and a like calculation of neutral oxygen vacancies was 0.8 eV off."}, "notes": ["Charges from +1 to −1 were calculated, in a supercell of 72 atoms whose images lie 9.5 Å apart. There, at one mean-value k-point, away from Γ, VASP relaxed eight defect structures with PBEsol, and then, with r²SCAN, the best at each charge that the defect held. A relaxation stops, often at its first step in the second functional, once it is predicted to gain under 4 meV more in the first or 8 meV in the second, and that gain is counted. One that runs out of steps may have up to 50 meV left. The size correction (after Kumagai and Oba) uses a static permittivity of 9.6 to 11.9 by axis.", "The remaining notes are on the crystal's structure and ground state.", "The gap of an oxide of Zn, Cd, In or tetravalent Sn in r²SCAN is often half the real one."], "caution": "Some of these results are doubtful; see the notes after them.", "structure": {"cell": {"a": 4.76, "c": 3.201}, "sites": [["Sn", "2a", 0, 0, 0], ["O", "4f", 0.3059, 0.3059, 0]], "relaxed_in": "r²SCAN", "starting_structure": "a calculated one from the Materials Project"}, "values": {"host_band_gap_eV": 2.84, "stable_charges": [1, 0], "transition_levels": [{"charges": "+1/0", "above_valence_band_eV": 2.82, "below_conduction_band_eV": 0.03, "kind": "shallow donor"}], "formation_energy_with_fermi_level_at_valence_band_top_eV": {"+1": -2.37, "0": 0.45}, "formation_energy_with_fermi_level_in_mid_gap_eV": -0.95, "growth_for_these_energies": {"favours_the_defect": "most", "chemical_potentials_from_elements_at_0_K_eV": {"Li": -1.98}, "in_equilibrium_with": ["elemental Sn", "solid Li₂SnO₃"]}}, "ground_state": {"method": "r²SCAN", "program": "our DFT code", "energy_above_hull_meV_per_atom": 0, "magnetic_order": "none"}, "notes_on_the_results": {"notes": ["Aligned by the mean electrostatic potential, HSE06's valence-band top lies 0.90 eV below r²SCAN's, and its conduction-band bottom 0.15 eV above r²SCAN's, whose gap is 1.80 eV with the supercell's settings. These values leave out spin–orbit coupling, which hardly changes the ground state's gap. Unless it is said below, a deep level stays put while those edges move, so its depth changes by that edge's shift.", "The level (+1/0) is shallow: no deeper state of its electron was found by a search that began in PBEsol, and a hydrogen-like model with a calculated band mass of 0.22 free-electron masses binds it by roughly 0.025 eV.", "At a charge of +1, it has 4 O at 1.84 to 1.87 Å.", "From its element at 0 K, whatever else that would form, it costs 1.98 eV less.", "O₂ is taken as no richer than at 1000 K and 1 bar, and all else is at 0 K. With the Fermi level less than 2.37 eV above the valence-band top its energy is below zero, so it would form until it had pushed the Fermi level back.", "Only the nearest neighbours are listed, so longer bonds may be left out. HSE06 often makes so wide a gap too narrow, by a few tenths of an eV or, in the widest, by over 2 eV, so levels may lie further from one edge or both than is given, and one just inside the true gap may be missed. The edges' error also passes into the formation energies of charged states, and of those with a shallow or localised carrier.", "The remaining notes are on the crystal's structure and ground state.", "The crystal's relaxation began in space group Pnnm with 6 atoms in the primitive cell, and ended within 0.03 Å of the higher symmetry of space group P4_2/mnm."]}, "run_times": {"this_property": ["Our DFT code, r²SCAN single point (6 atoms, 175 k-points): 5 s on 4 vCPUs (AMD EPYC).", "Our DFT code, HSE06 single point (6 atoms, 175 k-points): 10 s on 16 vCPUs (AMD EPYC).", "Our DFT code, r²SCAN single point with band energies (6 atoms, 250 k-points, bands at 4 k-points): 5 s on 4 vCPUs (AMD EPYC).", "Our DFT code, r²SCAN DFPT Γ-point phonons, permittivity and Born charges with their ground state (6 atoms, 192 k-points, further k-points of its own for the field's response): 42 s on 4 vCPUs (AMD EPYC).", "pydefect, finite-size charge corrections, 8 runs: 2 to 3 s each on 4 vCPUs, summing to 17 s.", "Its runs, timed or not, include those on the perfect crystal, and any on an element, but not those behind its hull of competing phases."]}}